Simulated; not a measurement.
{"step": "Ti(N(CH3)2)2(Cp)* → Ti(N(CH3)2)(Cp)* + N(CH3)2*", "abbreviations": {"Cp": "cyclopentadienyl, C5H5"}, "face": "C54-TiSi₂(131)", "about": "Part of a network of reactions for the thermal atomic layer deposition of TiSi2 on itself. The slab was cut from the crystal at rev-vdW-DF2's lattice (a = 4.805, b = 8.267, c = 8.541 Å), and is 7.5 Å thick, with its lowest 50% of atoms held and Si and Ti outermost. In rev-vdW-DF2 its surface energy is 10% above that of the lowest face that was tried, (111), at chemical potentials midway between those of the film's equilibria with its two neighbouring solids. In rev-vdW-DF2's tests of this slab with Cl, CO and an adatom, a finer k-mesh than the energies' moved an energy of adsorption by up to 0.01 eV (0.8%), a wider cell (where the site was the same) by 0.008 eV (0.5%), and more held layers by 0.01 eV (0.7%), where the percentages are of those energies' mean size. By rev-vdW-DF2's static energies this ending would take up more Si even at the film's Si-poor limit, so a lone fragment here binds to a face that would probably be partly covered. The film is taken to be this form of the crystal, though it may grow in another, or be amorphous.", "method": "Plane-wave PAW DFT in our DFT code. rev-vdW-DF2 made the structures and vibrations, from starts that learned potentials proposed, and r²SCAN+rVV10, optB88-vdW and RPBE are single points on those structures. optB88-vdW is close kin to rev-vdW-DF2, so their agreement shows little, and RPBE has no dispersion, so it binds large fragments too weakly. A star marks what is adsorbed. Each fragment is alone in its cell on a clean face, where a film that grows is crowded and rough. Energies are electronic, with no zero-point energy unless they say so. The slab is Ti40Si80, with its lowest 60 atoms held, in a cell of 1.84 nm² by 25 Å, with a dipole correction. Its k-mesh is 2×2 shifted for structures and 3×3 for energies, which are extrapolated from a Gaussian smearing of 0.2 eV. Each energy had a search for lower electronic states. rev-vdW-DF2's also tested for a magnet, and the other methods have spin only where it found one. Wavenumbers are with the slab held still, so by the reduced mass the stretch of a bond to one of its atoms is too low, by up to about half where that atom is much the lighter. Reactants and products are each at their lowest found, and apart, from runs that aren't among those timed here. Atoms count as bonded within 1.22 times the sum of their covalent radii plus 0.1 Å, and hollows of different stacking aren't told apart.", "search": "The learned potential PET-MAD began 18 scans and 40 guesses with the bonds half made, and refined the lowest, which it also tried at 24 other places. Another learned potential climbed from 32 copies of the lowest tops. DFT tried 4 of the lowest paths, and a lower one may exist. Moves between sites and conformers are taken to be faster than the step. One calculator jumped between all these structures, which is the likely cause of any warning on its trajectory's energy.", "known_errors": ["Against 15 barriers of small molecules on Ru, Rh, Ir and NiAl, derived from measurements (three are those of functionals that match molecular beams, one of them RPBE), the mean absolute error was 0.41 eV (46% of the mean size) in rev-vdW-DF2, 0.50 (55%) in r²SCAN+rVV10, 0.35 (39%) in optB88-vdW and 0.16 (18%) in RPBE. On average rev-vdW-DF2 put the 7 from the gas 0.56 eV (77%) too low, the 5 splittings on the surface 0.29 eV (31%) too low and the 3 recombinations 0.28 eV (22%) too high. In rev-vdW-DF2, 29 differences between them of over 0.2 eV (0.87 on average) were 58% off, and 86% had the right sign. So rev-vdW-DF2 missed our pass mark (0.2 eV and 25%, with differences under 50% off and 85% right in sign). RPBE met it. Trends between faces are barely tested. No measured case had a halogen, a precursor or a large ligand, or was on Mo or a silicide.", "In all 26 whole reactions that were checked against tabulated enthalpies (of metal halides, carbonyls and RuO₄), all four methods put the way from the gaseous precursor to the film too far uphill, by a mean 1.6 to 1.9 eV a molecule (47% to 57% of the mean size). Their spread doesn't show this error, and how it's shared among the steps is unknown.", "A random 162 steps were searched again on PET-MAD alone, about three times as hard and from another seed. In rev-vdW-DF2 its top was over 0.1 eV lower (about 14% of a typical barrier) in 24, and that much higher in 11. Only 10 of the lower ones were converged saddles that lead to the products, and those were at most 0.5 eV lower.", "As a test of the program alone, VASP made r²SCAN+rVV10 single points on the same structures for 1099 steps of smaller fragments without spin. Its barriers differed from our DFT code's by a mean 0.004 eV (0.6% of their mean size), and by at most 0.03."], "outcome": "In DFT a rough band between a minimum of the reactants and one of the products showed no saddle above both, so the top is the highest minimum on it.", "top_above_the_reactants_eV": {"rev-vdW-DF2": 0.13, "r²SCAN+rVV10": 0.18, "optB88-vdW": 0.13, "RPBE": 0.01, "range": "0.17 eV, 151% of their mean size (0.05 eV without RPBE)"}, "reaction_energy_eV": {"rev-vdW-DF2": -0.53, "r²SCAN+rVV10": -0.47, "optB88-vdW": -0.52, "RPBE": -0.86, "range": "0.39 eV, 66% of their mean size (0.06 eV without RPBE)", "signs": "agree"}, "rates": {"about": "By transition-state theory, at kT/h over the highest in free energy of the top and the two sides, with no tunnelling, diffusion or count of equivalent paths. Where two fragments meet, a constant is per site, and is to be multiplied by both coverages. The adsorbate's atoms vibrate harmonically on a rigid slab, with imaginary modes and those under 50 cm⁻¹ raised to that, which understates the entropy of what is loosely bound.", "°C": [200, 300, 400], "forward": {"rev-vdW-DF2_zero_point_change_to_the_top_eV": -0.05, "rev-vdW-DF2_prefactor_over_the_top_at_300_°C_per_s": "1.2e+14", "log10_rate_constant_per_s": {"rev-vdW-DF2": [13.0, 13.1, 13.1], "r²SCAN+rVV10": [12.6, 13.0, 13.1], "optB88-vdW": [13.0, 13.1, 13.1], "RPBE": [13.0, 13.1, 13.1], "range": [0.4, 0.1, 0.0], "range_without_RPBE": [0.4, 0.1, 0.0]}}, "backward": {"rev-vdW-DF2_zero_point_change_to_the_top_eV": 0.03, "rev-vdW-DF2_prefactor_over_the_top_at_300_°C_per_s": "1.6e+12", "log10_rate_constant_per_s": {"rev-vdW-DF2": [4.8, 5.9, 6.7], "r²SCAN+rVV10": [5.0, 6.3, 7.1], "optB88-vdW": [4.8, 5.9, 6.7], "RPBE": [1.2, 3.0, 4.2], "range": [3.8, 3.3, 2.9], "range_without_RPBE": [0.2, 0.4, 0.4]}}}, "in_rev-vdW-DF2": {"apart": {"Ti(N(CH3)2)2(Cp)*": "Ti to 3 Si and 2 Ti; N to 1 Ti (×2); C to 1 Ti; H to 1 Ti", "Ti(N(CH3)2)(Cp)*": "Ti to 3 Si and 2 Ti; N to 1 Ti; C to 1 Ti", "N(CH3)2*": "N to 1 Ti"}, "along_the_path": {"before": {"eV_against_the_top_on_the_structures_mesh": -0.13, "parting_Ti1–N15_Å": 2.3, "bonded": "Ti to 3 Si and 2 Ti; N to 1 Ti (×2); C to 1 Ti"}, "top": {"eV_against_the_top_on_the_structures_mesh": 0.0, "parting_Ti1–N15_Å": 3.34, "bonded": "Ti to 3 Si and 2 Ti; N to 1 Ti (×2); C to 1 Ti"}, "after": {"eV_against_the_top_on_the_structures_mesh": 0.0, "parting_Ti1–N15_Å": 3.34, "bonded": "Ti to 3 Si and 2 Ti; N to 1 Ti (×2); C to 1 Ti"}}, "at_the_top": {"bonds_to_the_slab_Å": {"Ti1–Si(s)": [2.55, 2.81, 2.81], "Ti1–Ti(s)": [3.05, 3.26], "N6–Ti(s)": [2.06], "C7–Ti(s)": [2.54], "N15–Ti(s)": [1.98]}, "own_bonds_Å": {"Ti1–N6": 2.12, "C2–N6": 1.46, "N6–C7": 1.46, "C11–N15": 1.46, "N15–C16": 1.46, "Ti1–C20": 2.35, "Ti1–C22": 2.38, "C20–C22": 1.42, "Ti1–C24": 2.39, "C22–C24": 1.42, "Ti1–C26": 2.4, "C24–C26": 1.42, "Ti1–C28": 2.38, "C20–C28": 1.42, "C26–C28": 1.41}, "bader_charge_e": -0.06, "bader_charges_e": {"Ti1": 1.45, "C2": 0.3, "N6": -1.17, "C7": 0.27, "C11": 0.31, "N15": -1.11, "C16": 0.32, "C20": -0.16, "C22": -0.12, "C24": -0.14, "C26": -0.13, "C28": -0.15}, "work_function_eV": {"clean": 4.37, "with_it": 3.76}, "d_band_centre_of_the_bonded_atoms_when_clean_eV": 0.96, "largest_move_of_a_slab_atom_Å": 0.25, "wavenumbers_cm-1": "50 62 73 84 90 110 124 133 157 170 180 204 208 218 225 233 251 258 269 290 299 322 350 371 416 475 516 589 591 776 795 803 827 832 876 882 895 919 1002 1011 1015 1036 1049 1053 1054 1057 1087 1093 1099 1128 1140 1194 1198 1246 1359 1363 1368 1375 1384 1393 1399 1411 1416 1421 1425 1427 1432 1439 1443 1499 2663 2839 2850 2857 2892 2896 2912 2918 2951 2976 3002 3012 3114 3127 3138 3146 3155", "structure_Å": "Ti1 0.00 0.00 1.80; C2 2.59 0.60 2.67; H3 3.60 0.90 2.32; H4 2.56 0.66 3.77; H5 2.46 -0.46 2.38; N6 1.56 1.42 2.04; C7 1.49 2.78 2.55; H8 0.78 2.91 3.39; H9 2.49 3.15 2.85; H10 1.11 3.49 1.76; C11 0.01 -4.04 2.77; H12 0.40 -5.08 2.82; H13 -0.96 -4.08 2.25; H14 -0.16 -3.72 3.82; N15 0.97 -3.18 2.09; C16 2.19 -3.19 2.88; H17 2.62 -4.21 2.93; H18 2.97 -2.54 2.45; H19 2.00 -2.87 3.93; C20 -0.35 -0.87 3.96; H21 0.36 -1.59 4.36; C22 -0.28 0.53 4.10; H23 0.50 1.07 4.64; C24 -1.37 1.11 3.42; H25 -1.60 2.17 3.31; C26 -2.15 0.05 2.88; H27 -3.07 0.16 2.32; C28 -1.52 -1.17 3.20; H29 -1.88 -2.15 2.91; Si(s) 1.48 -0.38 -0.56; Si(s) -1.31 -1.16 -0.39; Si(s) -1.29 1.37 0.08; Ti(s) 0.72 -2.73 0.17; Ti(s) 1.41 2.11 0.11"}}, "notes": ["Whatever has over nine atoms other than H is in a wider cell than the rest. Each energy is taken against its own cell's clean slab.", "Another path has a saddle in rev-vdW-DF2, at +0.26 eV from this top."], "run_times": ["a search for a fragment's poses with the learned potential PET-MAD (149 atoms): 1,639 s on 16 vCPUs (AMD EPYC).", "a search for a step's saddles with the learned potential PET-MAD (149 atoms): 1,408 s on 16 vCPUs (AMD EPYC).", "rev-vdW-DF2 search for a saddle and its ends in our DFT code, with the learned potential PET-MAD choosing the steps, 2 runs (149 atoms): 1,254 to 2,126 s each on 16 vCPUs (AMD EPYC).", "rev-vdW-DF2 relaxation of a slab in our DFT code (120 atoms): 102 s on 16 vCPUs (AMD EPYC).", "rev-vdW-DF2 single point on a slab in our DFT code, with a search for lower electronic states, 3 runs (120 to 149 atoms): 82 to 659 s each on 16 vCPUs (AMD EPYC, Intel Xeon).", "r²SCAN+rVV10 single point on a slab in our DFT code, with a search for lower electronic states, 2 runs (120 to 149 atoms): 370 to 513 s each on 16 vCPUs (AMD EPYC, Intel Xeon).", "optB88-vdW single point on a slab in our DFT code, with a search for lower electronic states, 2 runs (120 to 149 atoms): 191 to 235 s each on 16 vCPUs (Intel Xeon).", "RPBE single point on a slab in our DFT code, with a search for lower electronic states, 2 runs (120 to 149 atoms): 67 to 100 s each on 16 vCPUs (AMD EPYC, Intel Xeon).", "searches for saddles and their ends with a learned potential, and not DFT (149 atoms): 34 s on one shared H100.", "rev-vdW-DF2 force constants of an adsorbate by finite differences in our DFT code, 5 runs (149 atoms): 825 to 1,374 s each on 16 vCPUs (AMD EPYC, Intel Xeon)."]}